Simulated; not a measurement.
{"formula": "La3CuSi2", "space_group": "Pnma", "property": "magnetic ordering temperature, exchange couplings and magnons", "method": {"name": "r²SCAN linear response, with a classical Monte Carlo", "program": "The DFT code and UppASD 6.0.2"}, "notes": ["The spins are turned slightly, with all the electrons free to relax, and the energy is mapped on E = −Σ J e·e over pairs of unit vectors, so a positive J favours parallel spins.", "The Curie–Weiss temperature is much rougher than an ordering temperature, and can have the wrong sign where couplings compete.", "A coupling's neighbours are the number of such pairs that an atom of its first site has, on average.", "An element's sites are numbered as they come in the structure.", "The remaining notes are on the crystal's structure and ground state.", "r²SCAN can give a metal moments that are too large, or that the real one lacks, and can choose the wrong order."], "caution": "Some of these results are doubtful; see the notes after them.", "structure": {"cell": {"a": 12.052, "b": 4.322, "c": 12.142}, "sites": [["La", "4c", 0.0581, 0.25, 0.1241], ["La", "4c", 0.2028, 0.25, 0.8063], ["La", "4c", 0.377, 0.25, 0.0625], ["Cu", "4c", 0.1301, 0.25, 0.3699], ["Si", "4c", 0.3039, 0.25, 0.4906], ["Si", "4c", 0.4662, 0.25, 0.8215]], "relaxed_in": "r²SCAN", "starting_structure": "a calculated one from the Alexandria database"}, "values": {"curie_temperature_K": 154, "mean_field_temperature_K": 344, "curie_weiss_temperature_K": 324, "model_keeps_the_order": true, "magnon_bandwidth_meV": 483, "mean_spins_with_what_they_induce_μB": {"La1": 0.65, "La2": 0.76, "La3": 0.43}, "chief_couplings": [{"pair": "La2–La3", "distance_Å": 3.75, "neighbours": 1, "J_meV": 5.5}, {"pair": "La2–La3", "distance_Å": 3.79, "neighbours": 2, "J_meV": 13.9}, {"pair": "La1–La2", "distance_Å": 3.91, "neighbours": 2, "J_meV": 13.1}, {"pair": "La1–La2", "distance_Å": 4.23, "neighbours": 2, "J_meV": 13.8}, {"pair": "La1–La2", "distance_Å": 4.23, "neighbours": 1, "J_meV": 9.8}, {"pair": "La1–La3", "distance_Å": 3.92, "neighbours": 1, "J_meV": 9.6}, {"pair": "La1–La3", "distance_Å": 4.39, "neighbours": 1, "J_meV": 9.1}, {"pair": "La1–La1", "distance_Å": 3.96, "neighbours": 2, "J_meV": 20.4}, {"pair": "La3–La3", "distance_Å": 3.97, "neighbours": 2, "J_meV": 2.6}, {"pair": "La2–La2", "distance_Å": 4.32, "neighbours": 2, "J_meV": 15.1}]}, "ground_state": {"method": "r²SCAN", "program": "dft", "energy_above_hull_meV_per_atom": 6, "magnetic_order": "ferromagnetic", "kind_of_order_is_decided_in_this_method": false}, "notes_on_the_results": {"notes": ["No d or f shell in it has a moment of over 0.25 μB, so the model takes the atoms with the largest moments for its spins. Such moments needn't act as rigid spins, so its temperatures may be far off.", "In this calculation it is a metal. The moment on Cu (0.12 μB) counts as induced, and not as a spin. Induced moments are by Hirshfeld's partitioning.", "All of one atom's couplings add up to: La1 +95.7, La2 +93.6, La3 +51.2 meV. The model fades them out between 12 and 24 Å, and each sum is of the faded ones, though the chief couplings are given whole. Couplings that aren't listed change these sums markedly.", "This order isn't quite stable in the model, but cooling it in UppASD finds nothing that is lower by a thousandth of its energy.", "In one direction its order has next to no stiffness, since its layers or chains are hardly coupled or since couplings cancel, and a lone layer or chain of such spins never quite orders. So the Monte Carlo's figure is only an estimate: the temperature at which the order spreads across the finite sample that was simulated, or across one of its layers. Whether and where the real crystal orders would depend on its anisotropy and on quantum fluctuations, which are left out. Couplings that oppose this order cancel 43% of those that favour it. The Monte Carlo's figure is sensitive to errors in that share.", "The magnons are from linear spin-wave theory without anisotropy, and some spins twist almost freely, at least in one direction, so no stiffness is given for the long waves. The higher magnons would be broadened by the electrons' spin flips. The model holds these small moments at a fixed size, so its magnons may be far off.", "The response is on a k-mesh of 162 points, with a smearing of 0.1 eV.", "Moments this small change their size as they turn, which the model leaves out, so the temperatures may be wrong by a factor of two or more.", "A metal's distant couplings converge slowly. In our test on 142 metals of up to 16 atoms, by the force theorem, a k-mesh 1.5 times as fine, with the couplings faded out by 36 Å, changed the mean-field temperature by a median 1%. It changed those stiffnesses and magnon speeds that we would give as values by a median 3%, and one in ten by over 14%, and it reversed the order's stability against small turns in 9 of the metals.", "The remaining notes are on the crystal's structure and ground state.", "The magnetic order is undecided, since the lowest states are too close to rank with confidence."]}, "run_times": {"this_property": ["r²SCAN single point (24 atoms, 32 k-points, spin-polarised, light settings): 15 s on 16 vCPUs (AMD EPYC).", "r²SCAN single point with exchange couplings (24 atoms, 162 k-points, spin-polarised): 15 min on 60 vCPUs (Intel Xeon).", "UppASD, classical Heisenberg Monte Carlo temperature scan with the model's ground state and spin waves (12 spins and 6,540 couplings per cell, supercells of some thousands of spins): 24 min on 2 vCPUs (Intel Xeon).", "Together these used 16 vCPU-hours."]}}